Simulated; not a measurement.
{"formula": "TaI2Cl3", "space_group": "P-1", "property": "point defect", "of": {"defect": "I vacancy", "site": ["I", "2i", 0.4962, 0.6072, 0.3456]}, "method": {"name": "r²SCAN+rVV10 supercell at one k-point, searched from several starting structures in PBEsol, corrected for its size, and set against HSE06's band edges", "program": "VASP 6.6.1, with our DFT code for the band edges and the permittivity, and pydefect 0.10.1 for the correction", "known_error": "Seven anion vacancies' levels were 0.6 eV from measured ones on average; formation energies were 0.5 eV off for Schottky and Frenkel pairs, nearly all in halides, and a like calculation of neutral oxygen vacancies was 0.8 eV off."}, "notes": ["The remaining notes are on the crystal's structure and ground state.", "With spin–orbit coupling a gap in r²SCAN+rVV10 is usually too narrow, so it needn't be nearer the real one than the gap without."], "caution": "Some of these results are doubtful; see the notes after them.", "structure": {"cell": {"a": 6.223, "b": 6.971, "c": 10.429, "alpha": 109.41, "beta": 91.84, "gamma": 112.48}, "sites": [["Ta", "2i", 0.1092, 0.2384, 0.2195], ["I", "2i", 0.2911, 0.1741, 0.9622], ["I", "2i", 0.4962, 0.6072, 0.3456], ["Cl", "2i", 0.0983, 0.783, 0.6057], ["Cl", "2i", 0.0779, 0.5803, 0.8567], ["Cl", "2i", 0.2706, 0.0045, 0.2522]], "relaxed_in": "r²SCAN+rVV10", "starting_structure": "a calculated one from the Open Quantum Materials Database"}, "values": {"host_band_gap_eV": 2.44, "stable_charges": [1, 0], "further_charges_may_be_stable": true, "transition_levels": [{"charges": "+1/0", "above_valence_band_eV": 1.21, "below_conduction_band_eV": 1.23, "kind": "electron localised at the defect"}], "formation_energy_with_fermi_level_at_valence_band_top_eV": {"+1": -0.38, "0": 0.83, "-1": 3.33}, "formation_energy_with_fermi_level_in_mid_gap_eV": 0.83, "growth_for_these_energies": {"chemical_potentials_from_elements_at_0_K_eV": {"I": -0.32}, "in_equilibrium_with": ["the phases into which the crystal would decompose, in its place", "solid TaCl₅ from the Materials Project", "solid TaI₅ from the Materials Project", "solid TaI₂Cl₂ from the Materials Project"]}, "unpaired_electrons": {"+1": 0, "0": 1}, "capture_of_a_carrier": {"charge_before": 0, "captures": "hole", "zero_phonon_line_eV": 1.21, "relaxation_energy_eV": 0.23, "mean_phonon_energy_meV": 31, "huang_rhys_factor": 7.2, "classical_barrier_to_nonradiative_capture_eV": 1.08, "emission_peak_if_radiative_eV": 0.99, "emission_width_at_300_K_eV": 0.27}}, "ground_state": {"method": "r²SCAN+rVV10", "program": "our DFT code", "energy_above_hull_meV_per_atom": 15, "magnetic_order": "none"}, "notes_on_the_results": {"notes": ["Charges from +1 to −1 were calculated, in a supercell of 48 atoms whose images lie 12.0 Å apart. There, at one mean-value k-point, away from Γ, VASP relaxed six defect structures with PBEsol, and then, with r²SCAN+rVV10, the best at each charge that the defect held. A relaxation stops, often at its first step in the second functional, once it is predicted to gain under 4 meV more in the first or 8 meV in the second, and that gain is counted. One that runs out of steps may have up to 50 meV left. The size correction (after Kumagai and Oba) uses a static permittivity of 4.9 to 8.1 by axis. Of two sites it is on the one that is lowest at a charge of +1, by 0.26 eV in PBEsol. Its other charges were started only there, and on another site its levels may differ.", "Aligned by the mean electrostatic potential, HSE06's valence-band top lies 0.35 eV below r²SCAN+rVV10's, and its conduction-band bottom 0.25 eV above r²SCAN+rVV10's, whose gap is 1.85 eV with the supercell's settings. These values leave out spin–orbit coupling, which narrows the ground state's gap by 0.23 eV. Unless it is said below, a deep level stays put while those edges move, so its depth changes by that edge's shift.", "At the level (+1/0) the electron is localised on a single Ta (one with 3 Cl and 2 I neighbours). Its energy is taken from the orbital that it fills, in the distorted cell with that orbital empty, since r²SCAN would spread it out, and moves with the conduction-band bottom from r²SCAN to HSE06. It isn't known whether the defect can turn negative, since no starting structure put a second electron into the first one's distortion.", "At a charge of +1, one Cl atom nearby moves 1.2 Å towards the site, and then has 1 Ta at 2.22 Å, while one other Cl atom moves 1.2 Å towards the site. At a charge of 0 the defect has the localised electron. 74% of its orbital is on one Ta, with 9% on one Cl and 6% on another Ta, up to 4.4 Å away. The first Ta's 3 bonds to Cl, of 2.22 to 2.27 Å, lengthen by 0.04 Å, and its 2 bonds to I, of 2.71 to 2.80 Å, change by between −0.01 and +0.09 Å.", "At a charge of −1 it or the atoms near it can rearrange, but the best such structure that was found misses being stable by 0.05 eV where it comes nearest: its nearest Ta (at first 2.64 Å away) moves about 0.7 Å outwards.", "By these energies the crystal can't form from Cl₂ and I₂ at 1000 K and 1 bar (−1.20 eV for Cl and −1.06 eV for I), so, of the growths that its competing phases allow, the one that needs the least of those gases is taken, whether or not it is the best. These energies put the crystal 15 meV per atom above its competing phases of other formulas, which is within the functional's error, so it is taken as level with them, which narrows the chemical potentials' range or fixes them.", "At a charge of 0 the defect can capture a hole from the valence-band top, which frees 1.21 eV. The atoms then move, by 4.0 amu^½ Å in mass-weighted distance, and give 0.23 eV to phonons, so the emission peaks at 0.99 eV. Of that relaxation, 0.09 eV is the correction for the cell's size, mostly for the ions' polarisation beyond it. The motion and its forces are only those within the cell. By the forces that set off that motion, the phonons' mean energy is 31 meV, and so the Huang–Rhys factor is 7.2. That makes the band 0.20 eV wide at half its height in the cold, and 0.27 eV at 300 K. The two states' parabolas cross 1.1 eV up, which is the classical barrier to capture without light. Any error in HSE06's gap passes into these energies. Stiff modes rule the phonons' mean energy, so the Huang–Rhys factor is a lower bound. The hole is taken from its band's edge, though by this method it first traps itself in this crystal, by 0.36 eV, which would lower the zero-phonon line by as much. In our tests in GaN, this method's emission peaks were 0.15 to 0.9 eV too low.", "With the Fermi level less than 0.38 eV above the valence-band top its energy is below zero, so it would form until it had pushed the Fermi level back.", "Only the nearest neighbours are listed, so longer bonds may be left out. HSE06 often makes so wide a gap too narrow, by a few tenths of an eV or, in the widest, by over 2 eV, so levels may lie further from one edge or both than is given, and one just inside the true gap may be missed. The edges' error also passes into the formation energies of charged states, and of those with a shallow or localised carrier.", "The remaining notes are on the crystal's structure and ground state.", "The crystal's relaxation moved far from the starting structure.", "In our tests on crystals of molecules, so narrow a gap in r²SCAN+rVV10 was typically 25 to 40% narrower than HSE06's."]}, "run_times": {"this_property": ["Our DFT code, r²SCAN single point (12 atoms, 24 k-points): 11 s on 4 vCPUs (Intel Xeon).", "Our DFT code, r²SCAN single point (12 atoms, 120 k-points): 15 s on 16 vCPUs (Intel Xeon).", "Our DFT code, r²SCAN single point with band energies, 2 runs (12 atoms, 24 k-points): 10 s (bands at 38 k-points) and 11 s (bands at 77 k-points) on 16 vCPUs (Intel Xeon).", "Our DFT code, r²SCAN single point with band energies, 2 runs (12 atoms): 17 s (24 k-points, bands at 15 k-points) and 36 s (60 k-points, bands at 4 k-points) on 4 vCPUs (Intel Xeon).", "Our DFT code, HSE06 single point with band energies (12 atoms, 24 k-points, bands at 3 k-points): 4.4 min on 16 vCPUs (Intel Xeon).", "Our DFT code, r²SCAN DFPT Γ-point phonons, permittivity and Born charges with their ground state (12 atoms, 48 k-points, further k-points of its own for the field's response): 78 s on 16 vCPUs (Intel Xeon).", "pydefect, finite-size charge corrections, 9 runs: 2 to 4 s each on 4 vCPUs (Intel Xeon), summing to 22 s.", "Its runs, timed or not, include those on the perfect crystal, and any on an element, but not those behind its hull of competing phases."]}}